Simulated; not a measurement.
{"formula": "RhCu5Au4", "space_group": "P4/mmm", "property": "magnetic moments under pressure", "method": {"name": "r²SCAN, from cells of slightly less and more volume with the shape and atoms relaxed, at 0 K", "program": "dft", "known_error": "In our tests of r²SCAN on three strongly magnetic metals, the net moment's fall with pressure was within 12% of the measured one in two of them, but three times too small in YFe₂, and in 29 crystals whose d ln m/d ln V was 1 or more, another meta-GGA found no magnetic order in half, and typically differed by a factor of two in the rest."}, "notes": ["The values leave out spin–orbit coupling.", "The remaining notes are on the crystal's structure and ground state.", "The magnetic orders were compared without spin–orbit coupling, which is strong on Rh, and can change which is lowest.", "r²SCAN can give a metal moments that are too large, or that the real one lacks, and can choose the wrong order."], "caution": "The crystal's structure or ground state is in some doubt; see the notes after the results.", "structure": {"cell": {"a": 2.826, "c": 17.736}, "sites": [["Rh", "1a", 0, 0, 0], ["Cu", "1d", 0.5, 0.5, 0.5], ["Cu", "2h", 0.5, 0.5, 0.0916], ["Cu", "2h", 0.5, 0.5, 0.2953], ["Au", "2g", 0, 0, 0.1932], ["Au", "2g", 0, 0, 0.3978]], "relaxed_in": "r²SCAN", "starting_structure": "a calculated one from the Alexandria database"}, "values": {"log_moment_slope_with_log_volume": 2.86, "hydrostatic_bulk_modulus_GPa": 165}, "ground_state": {"method": "r²SCAN", "program": "dft", "energy_above_hull_meV_per_atom": 29, "magnetic_order": "antiferromagnetic", "kind_of_order_is_decided_in_this_method": false}, "notes_on_the_results": {"notes": ["With 2% less and more volume (steps of 0.02 in ln V), and the shape and atoms relaxed, in the same magnetic order, the pressure changes by +3.48 and −3.12 GPa, which is a bulk modulus of 165 GPa. Each 1% of volume changes a by 0.26% and c by 0.49%.", "The integral of the spin density's size, which is 0.07 μB per atom, changes by −5.74% when squeezed and by +5.70% when stretched, so d ln m/d ln V is 2.86.", "The remaining notes are on the crystal's structure and ground state.", "The magnetic order is undecided, since the lowest states are too close to rank with confidence."]}, "run_times": {"this_property": ["r²SCAN relaxation in a fixed cell, 5 runs (20 atoms, 324 k-points, spin-polarised): from 37 s (2 steps) to 2.2 min (3 steps) on 16 vCPUs, summing to 8.5 min."]}}